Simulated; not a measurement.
{"material": "amorphous Si₉₁Al₉ oxynitride with 73% N", "nominal_atomic_percent": {"Al": 3.7, "N": 42.99, "O": 15.9, "Si": 37.41}, "how_its_cells_were_made": "The learned potential PET-MAD-S 1.6 cooled 6 melts of about 101 atoms (starting temperature 3700 to 4200 K) at 81 to 92 K/ps, with its pressure corrected to DFT's, to 45% of their starting temperature, and then to 300 K in a few ps. VASP, in r²SCAN+rVV10 without spin, then relaxed each glass's atoms and volume at 0 K. Springs kept the hot anions from pairing. So fast a quench leaves more disorder than a real glass has, and the composition may really crystallise or unmix.", "cell": "Number 1 of 6. One cell's values scatter about the glass's.", "atoms_in_the_cell": {"Al": 4, "N": 44, "O": 16, "Si": 38}, "structure": {"method": "A learned potential's quench, last relaxed in r²SCAN+rVV10 by our DFT code.", "cubic_cell_side_angstrom": 10.654, "positions_angstrom": {"Al": [[6.3, 5.6, 0.25], [6.71, 8.5, 9.6], [2.87, 3.73, 3.84], [2.75, 6.58, 2.25]], "N": [[2.49, 1.91, 3.69], [5.93, 2.17, 8.94], [2.31, 0.2, 1.51], [2.05, 0.17, 9.31], [7.38, 8.18, 3.23], [8.1, 5.08, 10.46], [1.89, 0.6, 6.4], [1.25, 10.22, 3.91], [10.56, 1.46, 2.42], [6.12, 10.17, 10.05], [10.53, 8.9, 9.55], [7.91, 8.66, 8.25], [9.75, 2.52, 0.06], [6.72, 5.09, 4.23], [10.06, 9.81, 6.88], [3.53, 5.49, 3.6], [8.18, 2.63, 3.13], [0.17, 6.85, 6.43], [8.71, 0.35, 9.36], [8.34, 3.04, 8.32], [0.2, 4.78, 1.03], [8.82, 10.5, 3.84], [4.2, 1.44, 10.48], [10.4, 1.6, 5.24], [7.87, 0.91, 1.41], [1.01, 6.46, 2.93], [6.49, 6.5, 1.81], [0.7, 4.02, 6.62], [6.17, 2.66, 6.06], [9.35, 7.13, 1.35], [4.7, 5.27, 6.09], [9.28, 4.34, 5.3], [6.18, 0.47, 3.89], [0.96, 3.9, 3.83], [4.1, 0.13, 4.99], [5.08, 7.71, 4.39], [0.29, 8.96, 1.71], [0.03, 1.71, 8.05], [4.38, 0.17, 7.81], [9.14, 5.07, 2.73], [8.32, 8.03, 5.71], [6.55, 4.72, 8.04], [8.13, 8.97, 0.45], [1.87, 2.5, 0.75]], "O": [[2.65, 8.21, 9.97], [2.67, 2.47, 8.01], [2.87, 8.34, 2.47], [1.77, 8.71, 7.62], [10.03, 8.23, 4.16], [5.94, 7.31, 7.23], [2.82, 7.08, 5.97], [5.26, 4.17, 0.28], [9.21, 5.55, 7.93], [6.31, 9.55, 6.01], [4.64, 3.06, 4.32], [1.78, 6.29, 8.53], [6.1, 7.0, 9.94], [2.96, 6.03, 0.55], [4.16, 6.02, 8.75], [0.88, 3.92, 9.27]], "Si": [[1.6, 9.18, 9.18], [6.31, 6.75, 3.51], [7.61, 0.96, 3.16], [5.64, 4.15, 5.22], [0.25, 4.96, 2.77], [8.45, 8.91, 4.24], [10.08, 5.23, 6.58], [2.93, 6.59, 9.69], [5.15, 0.59, 9.18], [0.04, 3.31, 5.15], [0.21, 0.72, 6.67], [2.46, 0.54, 4.77], [8.24, 4.24, 3.89], [9.96, 8.22, 6.04], [9.29, 9.62, 8.47], [5.32, 5.85, 7.62], [3.94, 6.43, 4.98], [0.6, 3.43, 0.12], [1.15, 3.06, 7.94], [2.86, 0.79, 7.81], [9.34, 1.91, 9.12], [9.88, 8.59, 0.43], [7.66, 7.73, 1.62], [5.25, 1.52, 4.91], [1.81, 9.53, 2.36], [7.62, 10.61, 0.03], [10.55, 7.61, 2.67], [5.06, 2.82, 10.2], [5.32, 9.58, 4.72], [8.14, 4.7, 8.79], [9.23, 5.36, 1.02], [1.62, 1.62, 2.23], [2.58, 1.02, 0.06], [1.71, 7.15, 7.14], [10.41, 0.55, 3.86], [6.72, 3.0, 7.69], [7.09, 8.37, 6.83], [9.17, 2.05, 1.61]]}}, "density": {"method": "The volume that VASP's r²SCAN+rVV10 gave after the learned potential's quench.", "known_error": "It was 4% from the measured density (root mean square) in 45 oxide glasses and dense films.", "g_per_cm3": 2.81}, "thermal_conductivity": {"method": "Calculated by the harmonic theory of Allen and Feldman, in r²SCAN+rVV10 without spin, by our plane-wave PAW DFT code. That relaxed the cell's atoms again at its volume, to 0.003 eV/Å, and found its force constants by perturbation theory, at 500 eV and Γ. They were interpolated to 4×4×4 wavevectors, with the long-ranged forces of the Born charges. A mode's diffusivity sums its couplings to the others by the heat flux, and we gave that sum's delta function a Gaussian's standard deviation of 1.7 meV, which is four spacings of the lower half of the modes. The modes have Bose–Einstein statistics, and the structure is frozen at every temperature. Anharmonicity, the long free paths of sound waves, any electrons' heat and a film's interfaces are left out.", "known_error": "It usually reads low, and it failed its check on films. For about 55 bulk oxide glasses at room temperature, it gave a median 0.8 of the measured value, and 0.65 to 1.1 for eight in ten. About a quarter of those were measured as diffusivities, which we multiplied by our own heat capacities. For 19 oxide and nitride films the median was 0.8 too, but that range was 0.5 to 1.6, and it predicted the changes between one laboratory's films no better than assuming none. In–Zn and In–Ga–Zn oxides read 0.45 to 0.75, and no oxide of Hf or Zr could be checked. Other temperatures are nearly unchecked, and the cold values can be much lower still, as Si₃N₄'s was at 100 K.", "cautions": ["Some of these results are doubtful; see the notes after them."], "at_300_k_w_per_m_k": 1.27, "along_x_y_and_z_at_300_k_w_per_m_k": [1.13, 1.27, 1.41], "by_temperature_w_per_m_k": {"100 K": 0.481, "150 K": 0.767, "200 K": 0.986, "250 K": 1.15, "300 K": 1.27, "400 K": 1.44, "500 K": 1.53, "600 K": 1.6}, "notes_on_the_results": {"cautions": ["In this cell, halving or doubling the Gaussian changes the value at 100 K by 14%."]}}, "dielectric_response": {"method": "Perturbation theory in r²SCAN+rVV10 by our DFT code, on a shifted 2×2×2 mesh, with the ions' part from the harmonic modes at Γ. One soft mode can dominate that part in a cell.", "known_error": "These weren't themselves checked against measurements. In 356 oxide cells both constants were a median 2% above those of a method in VASP, whose static constant erred by about 25% against measured oxides. That one was 1.6 to 1.8 times too high for five of nine films with much La or Zr, and only 0.4 to 0.6 of the four highest measured constants, those of Nb₂O₅, SrTa₂O₆, LaLuO₃ and a bismuth borate.", "electronic_dielectric_constant": 3.56, "static_dielectric_constant": 7.15, "mean_born_charges_e": {"Al": 2.84, "N": -2.31, "O": -1.92, "Si": 3.18}}, "run_times": ["r²SCAN+rVV10 relaxation, perturbation theory with a field and Allen–Feldman sums in our DFT code (102 atoms): 336 s on 16 vCPUs (AMD EPYC)."]}